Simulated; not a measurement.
{"step": "Al(CH3)3* → Al(CH3)2* + CH3*", "covered_by": "CH3*, 3 in the cell, or 2.8 a nm²", "face": "RuAl(100)", "about": "Part of a network of reactions for the thermal atomic layer deposition of RuAl on itself. The slab was cut from the crystal at rev-vdW-DF2's lattice (a = 2.993 Å), and is 8.8 Å thick, with its lowest 57% of atoms held and Al outermost. In rev-vdW-DF2 it had the lowest surface energy of 8 endings of 5 low-index faces that aren't polar, each in its smallest cell, at chemical potentials midway between those of the film's equilibria with its two neighbouring solids. In rev-vdW-DF2's tests of this slab with Cl, CO and an adatom, a finer k-mesh than the energies' moved an energy of adsorption by up to 0.02 eV (0.9%), a wider cell (where the site was the same) by 0.02 eV (0.9%), and more held layers by 0.02 eV (1.2%), where the percentages are of those energies' mean size.", "method": "Plane-wave PAW DFT in our DFT code. rev-vdW-DF2 made the structures and vibrations, from starts that learned potentials proposed, and r²SCAN+rVV10, optB88-vdW and RPBE are single points on those structures. optB88-vdW is close kin to rev-vdW-DF2, so their agreement shows little. RPBE has no dispersion, so it binds large fragments too weakly, to the slab and to each other. A star marks what is adsorbed. Energies are electronic, with no zero-point energy unless they say so. PET-MAD ran with D3 dispersion. The slab is Al48Ru36, with its lowest 48 atoms held, in a cell of 1.07 nm² by 27.5 Å, with a dipole correction. Its k-mesh is 2×2 shifted for structures and 3×3 for energies, which are extrapolated from a Gaussian smearing of 0.2 eV. Each energy had a search for lower electronic states. rev-vdW-DF2's also tested for a magnet, and the other methods have spin only where it found one. In a bond or a structure the slab's atoms are marked (s) and the layer's (l), and z is from the slab's highest atom under the layer alone. Atoms count as bonded within 1.22 times the sum of their covalent radii plus 0.1 Å, and hollows of different stacking aren't told apart. Wavenumbers are with the slab held still, so by the reduced mass the stretch of a bond to one of its atoms is too low, by up to about half where that atom is much the lighter. The layer is held still too, so the stretch of a heavy atom's bond to one of its light atoms can be several times too low. The layer's copies are spectators, and whatever the equation names is added to them. Every structure has that same count, which stay whole on the slab but are arranged anew, and its energy is taken against the layer alone, as its own search arranged it, which needn't be the lowest way. What is added can squeeze the spectators into the rest of a small cell, which can cost more than on a wide face at this coverage. Only a metal atom that is added, bare or in a complex, may bond to spectators, and not if one of its ligands is their like. Any other bond to one counts as another species, and so as another step. Whether such a layer would form, or last at a process's temperature, isn't tested here. Each reactant and product is at its lowest found, in a cell of its own with the whole layer. But Al(CH3)3* was sought by landing the free molecule, so a lower form may lie behind a barrier. A path may pass through such a form, and the values still count from the given one.", "the_layer_alone_in_rev-vdW-DF2": {"copies_by_their_bonds": {"C to 1 Al": 3}}, "search": "The learned potential PET-MAD began 18 scans and 40 guesses with the bonds half made, tried tops in 96 further arrangements of the spectators, and refined the lowest. DFT tried 2 of its lowest paths, and a lower one may exist. Moves between sites, of the spectators too, are taken to be faster than the step.", "known_errors": ["Against 15 barriers of small molecules on Ru, Rh, Ir and NiAl, derived from measurements (three are those of functionals that match molecular beams, one of them RPBE), the mean absolute error was 0.41 eV (46% of the mean size) in rev-vdW-DF2, 0.50 (55%) in r²SCAN+rVV10, 0.35 (39%) in optB88-vdW and 0.16 (18%) in RPBE. On average rev-vdW-DF2 put the 7 from the gas 0.56 eV (77%) too low, the 5 splittings on the surface 0.29 eV (31%) too low and the 3 recombinations 0.28 eV (22%) too high. In rev-vdW-DF2, 29 differences between them of over 0.2 eV (0.87 on average) were 58% off, and 86% had the right sign. So rev-vdW-DF2 missed our pass mark (0.2 eV and 25%, with differences under 50% off and 85% right in sign). RPBE met it. Trends between faces are barely tested. No measured case had a halogen, a precursor or a large ligand, or was on Mo or a silicide.", "In all 26 whole reactions that were checked against tabulated enthalpies (of metal halides, carbonyls and RuO₄), all four methods put the way from the gaseous precursor to the film too far uphill, by a mean 1.6 to 1.9 eV a molecule (47% to 57% of the mean size). Their spread doesn't show this error, and how it's shared among the steps is unknown.", "That check is of clean faces. Among spectators only two values were checked, water's binding among O on Ru and CO's barrier to burning among O on Rh (with 0.44 of a layer, against the measured 0.5), and the mean absolute error was 0.18 eV (20% of the mean size) in rev-vdW-DF2, 0.33 (37%) in r²SCAN+rVV10, 0.18 (21%) in optB88-vdW and 0.27 (30%) in RPBE. These are too few for a pass.", "A lower arrangement may exist. A fragment that is no step's reactant has seldom had such a start.", "Of 161 random states and tops on covered faces, a search twice as long from another seed found one lower by over 0.1 eV for 29 (18%), by 1.12 eV at most, and only a higher one for 25. It found one for 1 of the 2 that had none.", "In 14 random cases with no spin in the narrower cells, VASP's r²SCAN+rVV10 gave the saddles' heights over their two ends within 0.008 eV of this program's on average (1.0% of their mean size), and 0.04 eV at worst."], "outcome": "The top is a saddle that was converged on DFT's forces, with a negative curvature along its mode. DFT relaxations from its two sides gave the structures before and after it. Those could stop at 0.05 eV/Å, so either may be a shelf and no true minimum.", "top_above_the_reactants_eV": {"covered": {"rev-vdW-DF2": 0.99, "r²SCAN+rVV10": 1.14, "optB88-vdW": 0.96, "RPBE": 0.95, "range": "0.19 eV, 19% of their mean size (0.18 eV without RPBE)"}, "clean": {"rev-vdW-DF2": 0.95, "r²SCAN+rVV10": 1.13, "optB88-vdW": 0.91, "RPBE": 0.85}}, "top_above_the_free_molecule_eV": {"covered": {"rev-vdW-DF2": -0.6, "r²SCAN+rVV10": -0.72, "optB88-vdW": -0.64, "RPBE": 0.54, "range": "1.26 eV, 202% of their mean size (0.12 eV without RPBE)", "signs": "differ, but only by RPBE's"}, "clean": {"rev-vdW-DF2": -0.54, "r²SCAN+rVV10": -0.58, "optB88-vdW": -0.56, "RPBE": 0.3}}, "rise_of_the_top_from_the_clean_face_eV": {"rev-vdW-DF2": -0.06, "r²SCAN+rVV10": -0.13, "optB88-vdW": -0.08, "RPBE": 0.24, "range": "0.37 eV, 290% of their mean size (0.07 eV without RPBE)", "signs": "differ, but only by RPBE's"}, "entrance": "PET-MAD pressed the molecule through the layer onto the slab and lifted it off in several ways, and DFT relaxed only the highest point of the lowest one or two, with the height of its centre held and springs that keep its bonds from stretching far, which can raise it. A point whose layer then moved by over 0.8 Å is passed over, so the easiest way in may be lower. It lay 3.0 Å from the slab, and at -0.25 eV against the free molecule in rev-vdW-DF2. So no clear barrier over the gas was seen, but the potential may hide one further in.", "rates": {"about": "By transition-state theory, at kT/h over the highest in free energy of the top and the two sides, with no tunnelling, diffusion or count of equivalent paths. Where two fragments meet, a constant is per site, and is to be multiplied by both coverages. The adsorbate's atoms vibrate harmonically on a rigid slab, with imaginary modes and those under 50 cm⁻¹ raised to that, which understates the entropy of what is loosely bound. They leave out the layer's own vibrations and the entropy of its arrangements. The products apart have no energy here, so no rise to them is counted.", "°C": [200, 300, 400], "forward": {"rev-vdW-DF2_zero_point_change_to_the_top_eV": -0.05, "rev-vdW-DF2_prefactor_over_the_top_at_300_°C_per_s": "1.5e+13", "log10_rate_constant_per_s": {"rev-vdW-DF2": [3.1, 4.9, 6.2], "r²SCAN+rVV10": [1.5, 3.6, 5.1], "optB88-vdW": [3.5, 5.2, 6.5], "RPBE": [3.6, 5.3, 6.5], "range": [2.1, 1.7, 1.4], "range_without_RPBE": [2.0, 1.6, 1.4]}}, "from_the_gas": {"about": "Of an ideal gas that is trapped at every collision, and then either leaves or takes this step, on 15 sites a nm². It assumes a free way to where the path begins, which may be a ready hole in the layer, so the real chance may be orders of magnitude lower.", "collisions_per_site_and_s_at_10_Pa": [9500.0, 8600.0, 8000.0], "log10_chance_per_collision_if_the_way_in_is_free": {"rev-vdW-DF2": [-0.2, -0.8, -1.4], "r²SCAN+rVV10": [0.0, -0.2, -0.6], "optB88-vdW": [-0.1, -0.5, -1.1], "RPBE": [-12.0, -10.8, -10.0], "range": [12.0, 10.6, 9.4], "range_without_RPBE": [0.2, 0.6, 0.8]}}}, "in_rev-vdW-DF2": {"apart": {"Al(CH3)3*": "Al to 4 Al and 1 Ru; C to 1 Al (×2)"}, "along_the_path": {"before": {"eV_against_the_top_on_the_structures_mesh": -0.96, "parting_Al1–C6_Å": 2.11, "bonded": "Al to 4 Al and 1 Ru; C to 1 Al (×2)"}, "top": {"eV_against_the_top_on_the_structures_mesh": 0.0, "parting_Al1–C6_Å": 3.79, "bonded": "Al to 4 Al and 1 Ru; C to 1 Al; C to 2 Al"}, "after": {"eV_against_the_top_on_the_structures_mesh": -0.49, "parting_Al1–C6_Å": 5.0, "bonded": "Al to 4 Al and 1 Ru; C to 1 Al (×2)"}}, "at_the_top": {"bonds_to_the_slab_Å": {"Al1–Ru(s)": [2.47], "Al1–Al(s)": [2.58, 2.81, 2.91, 3.03], "C2–Al(s)": [2.28], "C6–Al(s)": [2.18, 2.37]}, "own_bonds_Å": {"Al1–C2": 2.1, "Al1–C10": 1.97}, "bader_charge_e": -0.37, "bader_charges_e": {"Al1": 1.96, "C2": -0.89, "C6": -0.82, "C10": -0.72}, "work_function_eV": {"the_layer_alone": 4.3, "with_it": 4.06}, "wavenumbers_cm-1": "187i 78 96 105 116 136 177 187 199 222 235 288 328 352 454 523 591 598 617 629 672 1156 1181 1211 1356 1376 1383 1387 1394 1399 2861 2896 2919 2946 2946 2975 2988 3003 3032", "to_the_nearest_spectators_Å": ["H9–H(l) 2.34", "H3–H(l) 2.54", "H8–C(l) 2.61"], "structure_Å": "Al1 0.00 0.00 1.36; C2 1.93 0.29 2.14; H3 3.00 0.46 1.89; H4 1.95 -0.63 2.76; H5 1.68 1.14 2.79; C6 -0.75 -3.70 1.66; H7 -1.55 -4.37 2.05; H8 0.18 -4.05 2.13; H9 -1.04 -2.74 2.12; C10 -1.09 -0.07 3.00; H11 -1.05 0.91 3.51; H12 -0.70 -0.81 3.71; H13 -2.15 -0.29 2.82; Ru(s) -0.20 -0.14 -1.09; Al(s) -0.72 2.14 -0.32; Al(s) -2.44 -0.59 -0.33; Al(s) 0.07 -2.46 -0.19; Al(s) 2.07 0.31 -0.14; Al(s) -1.38 -4.61 -0.22; H(l) -3.32 -2.32 2.45; H(l) 5.12 1.76 2.37; C(l) 2.78 -3.97 1.98"}}, "run_times": ["a search for a fragment's layers with the learned potential PET-MAD (140 atoms): 3,608 s on 16 vCPUs (AMD EPYC).", "anneals by molecular dynamics, and relaxations with a learned potential, and not DFT (96 atoms): 117 s on one shared H100.", "relaxations with a learned potential, and not DFT (96 atoms): 1 s on one shared H100.", "rev-vdW-DF2 relaxation of a slab in our DFT code, 5 runs (96 atoms): 82 to 613 s each on 16 vCPUs (AMD EPYC, Intel Xeon).", "rev-vdW-DF2 single point on a slab in our DFT code, with a search for lower electronic states, 4 runs (96 to 109 atoms): 47 to 329 s each on 16 vCPUs (AMD EPYC, Intel Xeon).", "a search for a fragment's poses with the learned potential PET-MAD (97 atoms): 335 s on 16 vCPUs (AMD EPYC).", "a search for a step's saddles with the learned potential PET-MAD, 2 runs (97 to 109 atoms): 1,321 to 3,790 s each on 16 vCPUs (AMD EPYC, Intel Xeon).", "a search for a fragment's poses among spectators with the learned potential PET-MAD (109 atoms): 662 s on 16 vCPUs (Intel Xeon).", "rev-vdW-DF2 search for a saddle and its ends in our DFT code, with the learned potential PET-MAD choosing the steps (109 atoms): 920 s on 16 vCPUs (Intel Xeon).", "r²SCAN+rVV10 single point on a slab in our DFT code, with a search for lower electronic states, 2 runs (96 to 109 atoms): 162 to 434 s each on 16 vCPUs (Intel Xeon).", "optB88-vdW single point on a slab in our DFT code, with a search for lower electronic states, 2 runs (96 to 109 atoms): 54 to 173 s each on 16 vCPUs (Intel Xeon).", "RPBE single point on a slab in our DFT code, with a search for lower electronic states, 2 runs (96 to 109 atoms): 32 to 48 s each on 16 vCPUs (AMD EPYC, Intel Xeon).", "rev-vdW-DF2 force constants of an adsorbate by finite differences in our DFT code, 3 runs (109 atoms): 419 to 519 s each on 16 vCPUs (AMD EPYC)."]}